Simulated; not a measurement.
{"formula": "PaCu2Sn", "space_group": "P6_3/mmc", "property": "Mössbauer parameters", "of": {"nucleus": "119Sn"}, "method": {"name": "r²SCAN", "program": "dft", "known_error": "In our tests its isomer shifts missed 27 measured ones by 0.12 mm/s on average, and its splittings were typically a quarter off, and too large for tin(II)."}, "notes": ["The parameters are for atoms at rest. Velocities are for the γ ray of 23.87 keV. The splitting has the sign of eQVzz, for the excited level's tabulated quadrupole moment Q of −132 mb (Stone, IAEA, INDC(NDS)-0833, 2021).", "The hyperfine field rests on the calculated magnetic order, leaves out its orbital and dipolar parts, and isn't given as a value. At Sb in Pd₂MnSb it was 15% too large (Phys. Rev. C 13, OSTI 7362589).", "The isomer shift is against CaSnO₃ or SnO₂, from the density at the nucleus by a straight line that is fitted to the measured shifts of 27 sites. How well it ranks similar crystals hasn't been tested.", "Spin–orbit coupling is left out, which can move the gradients at and beside Pa and Sn. In our tests it moved some heavy elements' by next to nothing, and Bi's in Bi₂Se₃ by over half.", "The gradients are those of the magnetic state, whose order, uneven filling of the orbitals or slight distortion can give a site a gradient or an asymmetry that the structure's symmetry forbids.", "The remaining notes are on the crystal's structure and ground state.", "Few compounds of Pa have been made, so a missing competing phase is likelier than usual.", "A partly filled 5f shell has several states in r²SCAN, and a calculation can end in one that is up to 0.1 eV per atom above the lowest, with another gap and another ranking of the magnetic orders. In our tests, r²SCAN's volumes for metals with moments on uranium, plutonium or americium ran from 6% too small to 15% too large.", "The ground state's moments on protactinium are the spins alone, without the orbital moments that spin–orbit coupling brings. The real moments on protactinium, and their order, may be quite different, and in many such metals they vanish.", "DFT can miss strong correlation in the 5f bands of protactinium, so the real states at the Fermi level may be quite different.", "r²SCAN can give a metal moments that are too large, or that the real one lacks, and can choose the wrong order."], "structure": {"cell": {"a": 4.464, "c": 8.719}, "sites": [["Pa", "2c", "1/3", "2/3", 0.25], ["Cu", "4f", "1/3", "2/3", 0.6028], ["Sn", "2a", 0, 0, 0]], "relaxed_in": "r²SCAN", "starting_structure": "a calculated one from the Alexandria database"}, "values": {"sites": {"Sn": {"isomer_shift_mm_per_s": 1.53, "quadrupole_splitting_mm_per_s": 0.64, "Vzz_1e21_V_per_m2": -7.73, "asymmetry": 0, "Vzz_axis": "along c", "contact_hyperfine_field_T": null}}}, "ground_state": {"method": "r²SCAN", "program": "dft", "energy_above_hull_meV_per_atom": 0, "magnetic_order": "antiferromagnetic"}, "notes_on_the_results": {"notes": ["At Sn the calculation gives a contact hyperfine field of zero.", "By Löwdin's projections, Sn's valence shell holds 1.28 s and 3.12 p electrons, of which the p orbital along the axis of Vzz holds 1.05 electrons, and the two across it 1.03 each on average. These counts move charge from anions to cations, so they compare only between sites with like neighbours, and to about 0.03 electron. In our tests an imbalance of under 0.2 electron followed the gradient poorly. In a few test crystals an s electron was worth about +3.6 mm/s of shift, and a p electron −0.4.", "The remaining notes are on the crystal's structure and ground state.", "Spin–orbit coupling takes the ground state's density of states at the Fermi level from 0.44 to 0.57 per eV per atom.", "Spin–orbit coupling takes the ground state's largest spin moment from 0.69 to 0.43 μB."]}, "run_times": {"this_property": ["r²SCAN single point with electric field gradients, 2 runs (8 atoms, spin-polarised): 90 s (1,568 k-points) and 9.3 min (3,240 k-points) on 16 vCPUs (Intel Xeon).", "r²SCAN single point (8 atoms, 726 k-points, spin-polarised): 3.2 min on 4 vCPUs (Intel Xeon).", "Together these used 3.1 vCPU-hours."]}}